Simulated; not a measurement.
{"formula": "BaMgTe2", "space_group": "Pnma", "property": "self-trapping of a carrier as a small polaron", "of": {"carrier": "electron"}, "method": {"name": "r²SCAN+rVV10 supercell at one k-point, searched from several distortions in PBEsol, with the carrier's self-interaction avoided by taking its energy from an orbital of the distorted, neutral cell and its forces from a run with a twentieth of it", "program": "VASP 6.6.1, with our DFT code for the permittivities", "known_error": "In 34 cases in oxides and halides, of which only three were free holes, it agreed with measurement on whether a carrier traps itself."}, "notes": ["A starting distortion around a single atom was calculated for Ba and Mg, and for no other element.", "The values leave out spin–orbit coupling.", "The remaining notes are on the crystal's structure and ground state.", "The gap in r²SCAN+rVV10 is typically 20 to 30% too narrow, by our tests.", "With spin–orbit coupling a gap in r²SCAN+rVV10 is usually too narrow, so it needn't be nearer the real one than the gap without."], "values": {"trapping_energy_eV": 0.0}, "structure": {"cell": {"a": 8.009, "b": 4.632, "c": 14.987}, "sites": [["Ba", "4c", 0.1248, 0.25, 0.1408], ["Mg", "4c", 0.4112, 0.25, 0.8927], ["Te", "4c", 0.1259, 0.25, 0.7535], ["Te", "4c", 0.2201, 0.25, 0.4765]], "relaxed_in": "r²SCAN+rVV10", "starting_structure": "a calculated one from the Alexandria database"}, "ground_state": {"method": "r²SCAN+rVV10", "program": "our DFT code", "energy_above_hull_meV_per_atom": 37, "magnetic_order": "none"}, "notes_on_the_results": {"notes": ["The supercell has 64 atoms, and its images lie 12.2 Å apart. In that cell, at one mean-value k-point, away from Γ, VASP relaxed two starting distortions with PBEsol, in which none bound the electron, and then the likeliest of them with r²SCAN+rVV10. In r²SCAN+rVV10, at that k-point, the undistorted cell's lowest empty orbital is 76% on Ba and 19% on Te, counting only what lies within spheres about the atoms, which would miss much of it if it is s-like.", "No self-trapped electron was found. From the likeliest starting structure it spread too far to count as localised in both functionals, even when the forces that it exerts on the atoms were artificially increased. So the trapping energy is given as 0. A large polaron, wider than the cell, isn't ruled out."]}, "run_times": {"this_property": ["Our DFT code, r²SCAN single point, 2 runs (16 atoms): 25 s (24 k-points) and 34 s (72 k-points) on 4 vCPUs (Intel Xeon).", "Our DFT code, r²SCAN single point with band energies (16 atoms, 24 k-points, bands at 86 k-points): 40 s on 4 vCPUs (Intel Xeon 6975P-C).", "Our DFT code, r²SCAN single point with band energies (16 atoms, 24 k-points, bands at 7 k-points): 5 s on 16 vCPUs (AMD EPYC).", "Our DFT code, r²SCAN DFPT Γ-point phonons, permittivity and Born charges with their ground state (16 atoms, 30 k-points, further k-points of its own for the field's response): 86 s on 16 vCPUs (AMD EPYC)."]}}